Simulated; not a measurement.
{"formula": "Sr2Pd2Ga3", "space_group": "C2/m", "property": "relaxed structure and formation energy", "method": {"name": "r²SCAN", "program": "dft", "known_error": "On alloys and other crystals with few anions or none in our tests, it missed measured formation enthalpies by 0.05 eV per atom and volumes by 1.5% on average. Its competing phases and elements may have used any of our builds. Put on one zero, their energies agreed within 0.13 meV per atom in nine of ten, but about one magnetic run in fifty ended in another state."}, "notes": ["A learned potential took the relaxation's first steps, and DFT finished it. No distortion of lower symmetry was looked for, except any that an order of spins or orbitals brings, so the crystal may be unstable against one.", "The hull is built from a list of measured and predicted phases of these elements, in the same method. Most of those were relaxed by a learned potential and then loosely by DFT, which in a few left the potential's cell as it was.", "In our tests the cohesive energies of 22 transition metals missed by 0.4 eV per atom on average, and a compound carries its elements' errors in proportion.", "The states at the Fermi level are averaged over about 0.1 eV.", "A label such as Ga1 counts that element's sites, in the structure's order.", "The formation energy is relative to fcc Sr (ferromagnetic in r²SCAN, unlike the real metal; the moments lower that metal by about 8 meV per Sr atom), fcc Pd (ferromagnetic in r²SCAN, unlike the real metal; the moments lower that metal by about 10 meV per Pd atom) and α-Ga.", "Our list of phases has no other structure of this formula, so none was compared."], "values": {"formation_energy_eV_per_atom": -0.673, "energy_above_hull_meV_per_atom": 40, "cohesive_energy_eV_per_atom": 3.57, "band_gap_eV": 0.0, "states_at_fermi_level_per_eV_per_atom": 0.39, "unenhanced_sommerfeld_coefficient_mJ_per_K2_per_mol_of_atoms": 0.93, "density_g_per_cm3": 6.42, "volume_Å3_per_atom": 22.08, "magnetic_order": "none", "dimensions_of_bonding": 3, "is_polar": false, "nearest_neighbours_Å": {"Pd–Ga": 2.55, "Sr–Pd": 3.09}, "neighbours": {"Sr": "4 Pd (1 at 3.09, 2 at 3.28 and 1 at 3.44 Å), 8 Ga at 3.31 to 3.58 Å and 3 Sr (1 at 3.60 and 2 at 3.88 Å)", "Pd": "5 Ga (2 at 2.55, 1 at 2.62 and 2 at 2.68 Å), 1 Pd at 2.96 Å and 4 Sr (1 at 3.09, 2 at 3.28 and 1 at 3.44 Å)", "Ga1": "4 Pd at 2.55 Å, 2 Ga at 2.92 Å and 6 Sr (2 at 3.55 and 4 at 3.58 Å) [icosahedron]", "Ga2": "3 Pd (1 at 2.62 and 2 at 2.68 Å), 3 Ga (2 at 2.77 and 1 at 2.92 Å) and 5 Sr (2 at 3.31, 1 at 3.37 and 2 at 3.51 Å)"}, "lowest_mixture_of_other_formulas": [{"formula": "SrPdGa", "space_group": "P2_1/c", "share_of_atoms": 0.429, "formation_energy_eV_per_atom": -0.72, "structure_is_by_analogy": true}, {"formula": "SrGa2", "space_group": "P6/mmm", "share_of_atoms": 0.286, "formation_energy_eV_per_atom": -0.602, "structure_is_from": "the Materials Project"}, {"formula": "SrPd3Ga2", "space_group": "P6/mmm", "share_of_atoms": 0.286, "formation_energy_eV_per_atom": -0.812, "structure_is_from": "OQMD"}], "energy_above_that_mixture_meV_per_atom": 40}, "structure": {"cell": {"a": 11.204, "b": 4.154, "c": 7.668, "beta": 119.97}, "sites": [["Sr", "4i", 0.365, 0, 0.2409], ["Pd", "4i", 0.3738, 0, 0.7993], ["Ga", "2a", 0, 0, 0], ["Ga", "4i", 0.1559, 0, 0.4393]], "relaxed_in": "r²SCAN", "before_relaxation": {"source": "a calculated one from the Alexandria database", "space_group": "C2/m", "cell": {"a": 11.259, "b": 4.182, "c": 7.714, "beta": 119.4}, "sites": [["Sr", "4i", 0.3638, 0, 0.2394], ["Pd", "4i", 0.3727, 0, 0.798], ["Ga", "2a", 0, 0, 0], ["Ga", "4i", 0.1522, 0, 0.4387]]}}, "notes_on_the_results": {"notes": ["The relaxed crystal is itself among the listed phases, one from Alexandria.", "No lower state came from starting with parallel or opposed spins."]}, "run_times": {"relaxation_and_ground_state": ["The learned potential PET-MAD, first guess at the structure, which DFT may not use (7 atoms): 13 s on 4 vCPUs (AMD EPYC).", "r²SCAN single point, 7 runs (7 atoms): from 9 s (200 k-points, light settings) to 19 s (200 k-points, spin-polarised, light settings) on 4 vCPUs (AMD EPYC), summing to 97 s.", "r²SCAN single point, 5 runs: from 9 s (14 atoms, 100 k-points, spin-polarised, light settings) to 20 s (14 atoms, 144 k-points, spin-polarised, light settings) on 16 vCPUs (AMD EPYC), summing to 61 s.", "r²SCAN relaxation, 2 runs (7 atoms): 10 s (240 k-points, 6 steps) and 21 s (672 k-points, 4 steps) on 16 vCPUs (AMD EPYC).", "r²SCAN single point with band energies (7 atoms, 288 k-points, bands at 386 k-points): 10 s on 16 vCPUs (AMD EPYC).", "Together these used 35 vCPU-minutes."]}}